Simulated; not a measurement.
{"formula": "SrAu5In", "space_group": "I-4m2", "property": "electric field gradients and quadrupole couplings", "method": {"name": "r²SCAN", "program": "dft", "known_error": "These runs use's own PAW data, which differ from the ground state's."}, "notes": ["The gradients are for atoms at rest. Vzz is the tensor's principal value of largest size. A coupling is the size of eQVzz/h, for the isotope's tabulated quadrupole moment Q (Stone, IAEA, INDC(NDS)-0833, 2021). A site's number counts its element's sites in the structure's order.", "Spin–orbit coupling is left out, which can move the gradients at and beside Au and In. In our tests it moved some heavy elements' by next to nothing, and Bi's in Bi₂Se₃ by over half."], "caution": "Some of these results are doubtful; see the notes after them.", "structure": {"cell": {"a": 7.281, "c": 5.483}, "sites": [["Sr", "2a", 0, 0, 0], ["Au", "2c", 0, 0.5, 0.25], ["Au", "8g", 0.3068, 0.3068, 0], ["In", "2d", 0, 0.5, 0.75]], "relaxed_in": "r²SCAN", "starting_structure": "a calculated one from the Materials Project"}, "values": {"sites": {"Sr": {"Vzz_1e21_V_per_m2": -1.16, "asymmetry": 0.0, "isotope": "87Sr", "quadrupole_coupling_size_MHz": 8.53, "highest_NQR_line_MHz": 1.42}, "Au1": {"Vzz_1e21_V_per_m2": 2.65, "asymmetry": 0.0, "Vzz_axis": "along c (towards a neighbouring In)", "isotope": "197Au", "quadrupole_coupling_size_MHz": 35.0, "highest_NQR_line_MHz": 17.5}, "Au2": {"Vzz_1e21_V_per_m2": -11.4, "asymmetry": 0.85, "Vzz_axis": "at 47° to its shortest bond (to Au)", "isotope": "197Au", "quadrupole_coupling_size_MHz": 151, "highest_NQR_line_MHz": 84.0}, "In": {"Vzz_1e21_V_per_m2": -6.68, "asymmetry": 0.0, "isotope": "115In", "quadrupole_coupling_size_MHz": 125, "highest_NQR_line_MHz": 20.8}}}, "ground_state": {"method": "r²SCAN", "program": "dft", "energy_above_hull_meV_per_atom": 0, "magnetic_order": "none"}, "notes_on_the_results": {"notes": ["By Löwdin's projections in the DFT code, Au1's d orbitals hold 9.73 electrons, and dxy + dx²−y² − (dxz + dyz)/2 − dz² is +0.07, with z along the axis of Vzz; Au2's d orbitals hold 9.73 electrons, and dxy + dx²−y² − (dxz + dyz)/2 − dz² is +0.02, with z along the axis of Vzz. These counts move charge from anions to cations, so they compare only between sites with like neighbours, and to about 0.03 electron. A positive imbalance makes Vzz more positive, but uneven p orbitals, which aren't counted, often outweigh it.", "The gradient at Au1 and Au2 is less sure than the known error says. Those of linear gold(I) were 11 to 38% too small, and those of square-planar gold(III) up to 1.9 mm/s off, most of all where the measured one is near zero.", "At Sr and In, a coarser mesh of k-points may change the gradient by up to a quarter, or by 0.04 × 10²¹ V/m² where it is small.", "Where the asymmetry is near 1, Vzz's sign and axis say little."]}, "run_times": {"this_property": ["r²SCAN single point with electric field gradients (7 atoms, 2,916 k-points): 4.6 min on 4 vCPUs (Intel Xeon).", "r²SCAN single point with electric field gradients on a coarser k-mesh as a check (7 atoms, 1,372 k-points): 51 s on 4 vCPUs (Intel Xeon).", "r²SCAN single point (7 atoms, 9×9×9 k-mesh): 24 s on 4 vCPUs (AMD EPYC).", "Together these used 23 vCPU-minutes."]}}